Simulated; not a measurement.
{"step": "Al(CH3CH(CH2)CH3)2(dmap)* → Al(CH3CH(CH2)CH3)2* + dmap*", "abbreviations": {"CH3CH(CH2)CH3": "isobutyl, C4H9", "dmap": "1-dimethylamino-2-propoxide, C5H12NO"}, "face": "NiAl(110)", "about": "Part of a network of reactions for the thermal atomic layer deposition of NiAl on itself. The slab was cut from the crystal at rev-vdW-DF2's lattice (a = 2.881 Å), and is 6.2 Å thick, with its lowest 50% of atoms held and Al and Ni outermost. In rev-vdW-DF2 it had the lowest surface energy of 8 endings of 5 low-index faces that aren't polar, each in its smallest cell, at chemical potentials midway between those of the film's equilibria with its two neighbouring solids. In rev-vdW-DF2's tests of this slab with Cl, CO and an adatom, a finer k-mesh than the energies' moved an energy of adsorption by up to 0.02 eV (1.2%), a wider cell (where the site was the same) by 0.01 eV (1.1%), and more held layers by 0.04 eV (2.9%), where the percentages are of those energies' mean size.", "method": "Plane-wave PAW DFT in our DFT code. rev-vdW-DF2 made the structures and vibrations, from starts that learned potentials proposed, and r²SCAN+rVV10, optB88-vdW and RPBE are single points on those structures. optB88-vdW is close kin to rev-vdW-DF2, so their agreement shows little, and RPBE has no dispersion, so it binds large fragments too weakly. A star marks what is adsorbed. Each fragment is alone in its cell on a clean face, where a film that grows is crowded and rough. Energies are electronic, with no zero-point energy unless they say so. The slab is Al56Ni56, with its lowest 56 atoms held, in a cell of 1.64 nm² by 25 Å, with a dipole correction. Its k-mesh is 2×2 shifted for structures and 3×3 for energies, which are extrapolated from a Gaussian smearing of 0.2 eV. Each energy had a search for lower electronic states. rev-vdW-DF2's also tested for a magnet, and the other methods have spin only where it found one. Wavenumbers are with the slab held still, so by the reduced mass the stretch of a bond to one of its atoms is too low, by up to about half where that atom is much the lighter. Reactants and products are each at their lowest found, and apart, from runs that aren't among those timed here. Free molecules and solids were relaxed in rev-vdW-DF2 too, in cells and meshes of their own, and each method has one cutoff for them and the slab. Atoms count as bonded within 1.22 times the sum of their covalent radii plus 0.1 Å, and hollows of different stacking aren't told apart.", "search": "The learned potential PET-MAD began 32 scans, and refined the lowest, which it also tried at 24 other places. Another learned potential climbed from 32 copies of the lowest tops. DFT tried 3 of the lowest paths, and a lower one may exist. Moves between sites and conformers are taken to be faster than the step. One calculator jumped between all these structures, which is the likely cause of any warning on its trajectory's energy.", "known_errors": ["Against 15 barriers of small molecules on Ru, Rh, Ir and NiAl, derived from measurements (three are those of functionals that match molecular beams, one of them RPBE), the mean absolute error was 0.41 eV (46% of the mean size) in rev-vdW-DF2, 0.50 (55%) in r²SCAN+rVV10, 0.35 (39%) in optB88-vdW and 0.16 (18%) in RPBE. On average rev-vdW-DF2 put the 7 from the gas 0.56 eV (77%) too low, the 5 splittings on the surface 0.29 eV (31%) too low and the 3 recombinations 0.28 eV (22%) too high. In rev-vdW-DF2, 29 differences between them of over 0.2 eV (0.87 on average) were 58% off, and 86% had the right sign. So rev-vdW-DF2 missed our pass mark (0.2 eV and 25%, with differences under 50% off and 85% right in sign). RPBE met it. Trends between faces are barely tested. No measured case had a halogen, a precursor or a large ligand, or was on Mo or a silicide.", "In all 26 whole reactions that were checked against tabulated enthalpies (of metal halides, carbonyls and RuO₄), all four methods put the way from the gaseous precursor to the film too far uphill, by a mean 1.6 to 1.9 eV a molecule (47% to 57% of the mean size). Their spread doesn't show this error, and how it's shared among the steps is unknown.", "A random 162 steps were searched again on PET-MAD alone, about three times as hard and from another seed. In rev-vdW-DF2 its top was over 0.1 eV lower (about 14% of a typical barrier) in 24, and that much higher in 11. Only 10 of the lower ones were converged saddles that lead to the products, and those were at most 0.5 eV lower.", "As a test of the program alone, VASP made r²SCAN+rVV10 single points on the same structures for 1099 steps of smaller fragments without spin. Its barriers differed from our DFT code's by a mean 0.004 eV (0.6% of their mean size), and by at most 0.03."], "outcome": "On the lowest proposed path DFT couldn't converge this step's saddle, so the barrier is only an estimate, which may be too high or too low. The top is no stationary point: DFT relaxed it with its reacting coordinates held where PET-MAD's path was highest, and with springs on any other bond within the adsorbate that was about to part. ", "reaction_energy_eV": {"rev-vdW-DF2": 0.4, "r²SCAN+rVV10": 0.38, "optB88-vdW": 0.47, "RPBE": 0.35, "range": "0.12 eV, 30% of their mean size (0.09 eV without RPBE)", "signs": "agree"}, "in_rev-vdW-DF2": {"apart": {"Al(CH3CH(CH2)CH3)2(dmap)*": "Al to 1 Al and 1 Ni; O to 1 Al; N to 1 Al", "Al(CH3CH(CH2)CH3)2*": "Al to 2 Al and 2 Ni", "dmap*": "O to 2 Al and 1 Ni; N to 1 Al"}, "at_the_top": {"bonds_to_the_slab_Å": {"Al1–Ni(s)": [2.39], "Al1–Al(s)": [3.15], "O34–Al(s)": [1.8], "N38–Al(s)": [2.23]}, "own_bonds_Å": {"Al1–C2": 2.0, "C2–C5": 1.54, "C5–C7": 1.53, "C5–C11": 1.53, "Al1–C15": 2.0, "C15–C18": 1.53, "C18–C20": 1.53, "C18–C24": 1.53, "C28–C32": 1.52, "C32–O34": 1.42, "C32–C35": 1.54, "C35–N38": 1.49, "N38–C39": 1.48, "N38–C43": 1.48}, "bader_charge_e": -0.38, "bader_charges_e": {"Al1": 2.0, "C2": -0.67, "C5": 0.09, "C7": 0.01, "C11": 0.03, "C15": -0.65, "C18": 0.08, "C20": 0.02, "C24": 0.02, "C28": 0.02, "C32": 0.51, "O34": -1.31, "C35": 0.27, "N38": -1.09, "C39": 0.28, "C43": 0.28}, "work_function_eV": {"clean": 4.87, "with_it": 4.13}, "d_band_centre_of_the_bonded_atoms_when_clean_eV": -1.54, "largest_move_of_a_slab_atom_Å": 0.25, "wavenumbers_cm-1": "30i 31 41 44 52 56 58 65 71 74 87 100 120 125 138 150 165 198 225 230 242 244 254 257 263 272 273 289 321 325 332 332 377 384 410 412 430 445 450 503 569 589 604 642 683 799 806 820 861 894 900 900 927 935 935 938 939 975 981 988 1001 1029 1038 1043 1075 1084 1111 1139 1140 1142 1145 1150 1164 1182 1187 1215 1252 1283 1290 1294 1299 1304 1312 1343 1346 1347 1357 1361 1361 1375 1382 1382 1406 1417 1419 1426 1426 1430 1431 1434 1438 1439 1442 1447 1450 1450 1451 1453 2599 2816 2863 2873 2881 2893 2909 2910 2911 2913 2914 2922 2927 2934 2951 2970 2972 2976 2981 2984 2986 2988 2992 2993 2996 2996 3004 3012 3024 3025"}}, "notes": ["Whatever has over nine atoms other than H is in a wider cell than the rest. Each energy is taken against its own cell's clean slab.", "In RPBE the reactant lies above the free molecule at this structure, so that method's rates here mean little.", "No barrier was sought between the gas and its adsorbed state."], "run_times": ["a search for a fragment's poses with the learned potential PET-MAD (158 atoms): 1,388 s on 16 vCPUs (AMD EPYC).", "a search for a step's saddles with the learned potential PET-MAD (158 atoms): 2,229 s on 16 vCPUs (AMD EPYC).", "rev-vdW-DF2 search for a saddle and its ends in our DFT code, with the learned potential PET-MAD choosing the steps, 2 runs (158 atoms): 591 to 4,233 s each on 16 vCPUs (AMD EPYC).", "rev-vdW-DF2 relaxation of a slab in our DFT code (112 atoms): 39 s on 16 vCPUs (AMD EPYC).", "rev-vdW-DF2 single point on a slab in our DFT code, with a search for lower electronic states, 3 runs (112 to 158 atoms): 30 to 1,111 s each on 16 vCPUs (AMD EPYC, Intel Xeon).", "r²SCAN+rVV10 single point on a slab in our DFT code, with a search for lower electronic states, 2 runs (112 to 158 atoms): 181 to 789 s each on 16 vCPUs (AMD EPYC, Intel Xeon).", "optB88-vdW single point on a slab in our DFT code, with a search for lower electronic states, 2 runs (112 to 158 atoms): 49 to 152 s each on 16 vCPUs (AMD EPYC, Intel Xeon).", "RPBE single point on a slab in our DFT code, with a search for lower electronic states, 2 runs (112 to 158 atoms): 39 to 70 s each on 16 vCPUs (AMD EPYC).", "searches for saddles and their ends with a learned potential, and not DFT (158 atoms): 38 s on one shared H100.", "rev-vdW-DF2 force constants of an adsorbate by finite differences in our DFT code, 8 runs (158 atoms): 892 to 2,356 s each on 16 vCPUs (AMD EPYC, Intel Xeon)."]}